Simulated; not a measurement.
{"formula": "Ca3GeO", "space_group": "Pm-3m", "property": "point defect", "of": {"defect": "La on Ca's site"}, "method": {"name": "HSE06 supercell at one k-point, with the atoms held where r²SCAN left them after a search in PBEsol, and corrected for its size", "program": "VASP 6.6.1, with our DFT code for the band gap and the permittivities, and pydefect 0.10.1 for the correction", "known_error": "Twenty donors' levels were 0.13 eV from measured ones on average, but the eight deeper than 0.1 eV were 0.3 off and the worst 1.2."}, "notes": ["Where La has a partly filled d or f shell, its levels are less sure, since its structures and spins are r²SCAN's, and a hybrid too can misplace such a shell.", "A DX centre isn't ruled out, since the search has missed that deep state of charge −1 in other such donors. Only the nearest neighbours are listed, so longer bonds may be left out.", "A shallow level's depth isn't the hybrid's own, since the model takes its mass and permittivity from the study in r²SCAN.", "The remaining notes are on the crystal's structure and ground state.", "A measured crystal that otherwise matches it is reported with a distortion to a lower symmetry, which the calculated one lacks."], "caution": "Some of these results are doubtful; see the notes after them.", "values": {"host_band_gap_eV": 0.49, "stable_charges": [1, 0], "transition_levels": [{"charges": "+1/0", "above_valence_band_eV": 0.49, "below_conduction_band_eV": 0.0, "kind": "shallow donor"}]}, "structure": {"cell": {"a": 4.705}, "sites": [["Ca", "3c", 0, 0.5, 0.5], ["Ge", "1a", 0, 0, 0], ["O", "1b", 0.5, 0.5, 0.5]], "relaxed_in": "r²SCAN", "starting_structure": "a calculated one from the Materials Project"}, "ground_state": {"method": "r²SCAN", "program": "our DFT code", "energy_above_hull_meV_per_atom": 0, "magnetic_order": "none"}, "notes_on_the_results": {"notes": ["Charges from +1 to −1 were calculated, in a supercell of 50 atoms whose images lie 10.5 Å apart. There, at one mean-value k-point, away from Γ, VASP relaxed seven defect structures with PBEsol, and then, with r²SCAN, the best at each charge that the defect held. A relaxation stops, often at its first step in the second functional, once it is predicted to gain under 4 meV more in the first or 8 meV in the second, and that gain is counted. One that runs out of steps may have up to 50 meV left. The size correction (after Kumagai and Oba) uses a static permittivity of 31, from our DFT code's perturbation theory with r²SCAN. That functional gives this crystal a direct gap of only 0.24 eV, so the permittivity is a rough one, from a coarse k-mesh that avoids the points of high symmetry.", "VASP then ran HSE06 on two of the defect's structures and on the perfect cell, with the atoms held. Those are the states that were stable in r²SCAN or might become so, and the hybrid hasn't tested any other charge. The valence-band top is the perfect cell's highest level, moved by r²SCAN's step from its k-point to the true top, and the gap of 0.5 eV is HSE06's by our DFT code.", "As the Fermi level rises through the gap, the defect's charge goes from +1 to 0. (+1/0) is shallow: no deeper state of its electron was found, and a hydrogen-like model with a calculated band mass of 0.17 free-electron masses binds it by under 0.01 eV. No negative state was found to be stable in the gap.", "Counting from the valence-band top, the study from r²SCAN's energies, in the same gap, has (+1/0) shallow, under 0.01 eV from the conduction-band bottom by a hydrogen-like model.", "At a charge of +1, it has 2 O at 2.41 Å and 4 Ge at 3.28 Å, where Ca had 2 O at 2.35 Å and 4 Ge at 3.33 Å.", "Another form of this crystal is 2 meV per atom lower, so this one may be unstable to a distortion that this supercell can't hold.", "The remaining notes are on the crystal's structure and ground state.", "In r²SCAN, a gap as narrow as this crystal's is often half the real one, or less."]}, "run_times": {"this_property": ["Our DFT code, r²SCAN single point (5 atoms, 5×5×5 k-mesh): 4 s on 4 vCPUs (AMD EPYC).", "Our DFT code, HSE06 single point (5 atoms, 128 k-points): 9 s on 16 vCPUs (AMD EPYC).", "Our DFT code, HSE06 single point with band energies (5 atoms, 128 k-points, bands at 2 k-points): 20 s on 16 vCPUs (AMD EPYC).", "Our DFT code, r²SCAN single point with band energies (5 atoms, 256 k-points, bands at 4 k-points): 6 s on 4 vCPUs (AMD EPYC).", "Our DFT code, r²SCAN DFPT permittivity and Born charges with their ground state (5 atoms, 5×5×5 k-mesh): 36 s on 4 vCPUs (AMD EPYC).", "Our DFT code, r²SCAN DFPT Γ-point phonons with their ground state (5 atoms, 5×5×5 k-mesh): 2.2 min on 4 vCPUs (AMD EPYC).", "pydefect, finite-size charge corrections, 7 runs: 2 to 3 s each on 4 vCPUs (AMD EPYC), summing to 15 s.", "Its runs, timed or not, include those on the perfect crystal, and the semilocal search for the defect's structures."]}}